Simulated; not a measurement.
{"formula": "BaNd2Ti3O10", "space_group": "P2_1/m", "property": "relaxed structure and ground state", "method": {"name": "PBE0", "program": "our DFT code", "in_general": "The crystal is relaxed with density functional theory in our DFT code, a plane-wave PAW code, using PBE0, a hybrid functional with a quarter of exact exchange, with spin. DFT starts from a learned potential's guess (PET-MAD or PET-OMat) where that lies near the starting structure, and from the starting structure too where the guess goes far. A few collinear magnetic orders are tried wherever a moment survives, and the relaxation keeps the starting symmetry unless such an order lowers it. All this is at 0 K, for perfectly ordered crystals, without zero-point energy, spin–orbit coupling, a Hubbard U or long-range dispersion forces. Here r²SCAN relaxes each crystal first and searches its magnetic orders. PBE0 then relaxes it again on a coarser k-mesh, and its energy is corrected to the usual mesh by the change that r²SCAN shows between the two. In HSE06, where we tested it, that leaves an error of about 2 meV per atom in an insulator, and up to 20 in a metal. Where both functionals give a crystal no moments and a gap of over 0.15 eV, and r²SCAN shows that the coarser mesh displaces its structure, that is corrected in the same way.", "caveats": ["PBE0 is meant for wide gaps. In our tests, those that it put under 5 eV were 0.5 eV too wide on average, though ZnO's and AgCl's were a little too narrow.", "Holding 4f in the core can leave false steps in formation energy against La and Lu, which keep it in the valence. We haven't measured them in PBE0. A frozen 4f shell overstates the lanthanides' contraction. In our r²SCAN tests against measured cells, insulators' volumes were typically 2% too large with Pr or Nd and 1 to 2% too small with Dy to Tm, against 0.5% too large with Y, La or Lu.", "Our PAW files hold the 4f electrons of Nd in the core, as those of a trivalent ion, so its 4f moments and levels are left out unless a method treats that shell by name."]}, "notes": ["Nd is calculated as trivalent, with its 4f electrons held in the core, so their moment and levels are left out. Its PAW file is pslibrary's, regenerated by Quantum ESPRESSO 7.5's atomic code with an added f projector that was set by agreement with VASP.", "Holding 4f in the core can leave false steps in formation energy against La and Lu, which keep it in the valence. We haven't measured them in PBE0. A frozen 4f shell overstates the lanthanides' contraction. In our r²SCAN tests against measured cells, insulators' volumes were typically 2% too large with Pr or Nd and 1 to 2% too small with Dy to Tm, against 0.5% too large with Y, La or Lu."], "values": {"volume_Å3_per_atom": 13.07, "density_g_per_cm3": 5.79, "band_gap_eV": 4.76, "magnetic_order_without_4f_moments": "none"}, "structure": {"cell": {"a": 7.671, "b": 7.594, "c": 14.484, "beta": 97.62}, "sites": [["Ba", "2e", 0.1351, 0.25, 0.5196], ["Ba", "2e", 0.6329, 0.25, 0.547], ["Nd", "2e", 0.2306, 0.25, 0.8481], ["Nd", "2e", 0.2948, 0.25, 0.1463], ["Nd", "2e", 0.7134, 0.25, 0.8444], ["Nd", "2e", 0.8035, 0.25, 0.1474], ["Ti", "2a", 0, 0, 0], ["Ti", "2b", 0.5, 0, 0], ["Ti", "4f", 0.0703, 0.4994, 0.2909], ["Ti", "4f", 0.4243, 0.5042, 0.7064], ["O", "2e", 0.0759, 0.25, 0.283], ["O", "2e", 0.4179, 0.25, 0.7221], ["O", "2e", 0.5601, 0.25, 0.2513], ["O", "2e", 0.5494, 0.25, 1.0281], ["O", "2e", 0.934, 0.25, 0.9815], ["O", "2e", 0.9484, 0.25, 0.752], ["O", "4f", 0.0511, 0.0425, 0.1306], ["O", "4f", 0.0898, 0.5375, 0.4106], ["O", "4f", 0.1874, 0.5072, 0.7469], ["O", "4f", 0.2465, 0.0549, 0.9877], ["O", "4f", 0.3179, 0.5112, 0.2711], ["O", "4f", 0.3861, -0.0037, 0.5855], ["O", "4f", 0.4921, 0.4608, 0.8702]], "relaxed_in": "PBE0", "starting_structure": "a calculated one from the Materials Project", "before_relaxation": {"space_group": "P2_1/m", "cell": {"a": 7.785, "b": 7.676, "c": 14.544, "beta": 97.55}, "sites": [["Ba", "2e", 0.1287, 0.25, 0.5058], ["Ba", "2e", 0.6348, 0.25, 0.5336], ["Nd", "2e", 0.215, 0.25, 0.8518], ["Nd", "2e", 0.2931, 0.25, 0.1675], ["Nd", "2e", 0.7051, 0.25, 0.844], ["Nd", "2e", 0.7847, 0.25, 0.1351], ["Ti", "2a", 0, 0, 0], ["Ti", "2b", 0.5, 0, 0], ["Ti", "4f", 0.0672, 0.5019, 0.2904], ["Ti", "4f", 0.4213, 0.5004, 0.7055], ["O", "2e", 0.0934, 0.25, 0.2939], ["O", "2e", 0.4216, 0.25, 0.7476], ["O", "2e", 0.5551, 0.25, 0.286], ["O", "2e", 0.5552, 0.25, 0.9846], ["O", "2e", 0.9364, 0.25, 0.9782], ["O", "2e", 0.9505, 0.25, 0.7567], ["O", "4f", 0.0526, 0.048, 0.1316], ["O", "4f", 0.0849, 0.5487, 0.4103], ["O", "4f", 0.1874, 0.5154, 0.7486], ["O", "4f", 0.2447, 0.0459, 0.98], ["O", "4f", 0.3189, 0.5212, 0.2726], ["O", "4f", 0.382, 0.0331, 0.5838], ["O", "4f", 0.4913, 0.5337, 0.8681]]}}, "notes_on_the_results": {"notes": ["Relaxed BaNd₂Ti₃O₁₀: space group P2_1/m, 64 atoms in the primitive cell, 13.07 Å³ per atom, 5.79 g/cm³", "Neighbours: Ba1 has 8 O (6 at 2.66 to 2.80 and 2 at 3.40 to 3.41 Å) [3 more O at 3.80 to 3.83 Å]. Ba2 has 9 O (6 at 2.67 to 2.81 and 3 at 3.18 to 3.20 Å) [1 more O at 3.57 Å]. Nd1 has 11 O (8 at 2.41 to 2.55 and 3 at 3.14 to 3.17 Å) [1 more O at 3.33 Å]. Nd2 has 11 O at 2.37 to 2.77 Å [1 more O at 3.41 Å]. Nd3 and Nd4 have 10 O at 2.38 to 3.09 Å [more O from 3.14 Å]. Ti1 and Ti2 have 6 O at 1.90 to 1.97 Å [TiO₆ octahedron]. Ti3 has 6 O (5 at 1.74 to 2.00 and 1 at 2.33 Å) [TiO₆ octahedron, uneven bonds, angles 78 to 103°]. Ti4 has 6 O (1 at 1.74, 4 at 1.95 to 1.98 and 1 at 2.38 Å) [TiO₆ octahedron, uneven bonds, angles 75 to 108°]. O1 and O11 have 2 Ti at 1.90 to 1.96 Å (161 to 172° apart), 2 Nd at 2.46 to 2.76 Å and 1 Ba at 3.18 to 3.40 Å. O2, O3, O6 and O9 have 2 Ti at 1.95 to 2.00 Å (144 to 166° apart) and 2 Nd at 2.37 to 2.69 Å. O4 has 2 Ti at 1.97 Å (149° apart) and 3 Nd (1 at 2.43, 1 at 2.76 and 1 at 3.09 Å). O5 has 2 Ti at 1.97 Å (148° apart) and 3 Nd (1 at 2.43, 1 at 2.72 and 1 at 3.17 Å). O7 has 2 Ti at 1.91 and 2.33 Å and 3 Nd (1 at 2.43, 1 at 2.50 and 1 at 2.86 Å). O8 and O12 have 1 Ti at 1.74 Å and 3 Ba at 2.66 to 2.81 Å. O10 has 2 Ti at 1.97 Å (153° apart) and 3 Nd (1 at 2.50, 1 at 2.72 and 1 at 3.02 Å). O13 has 2 Ti at 1.90 and 2.38 Å and 3 Nd (1 at 2.40, 1 at 2.55 and 1 at 2.77 Å). The shortest Nd–Ti distance is 3.31 Å, Ba–Ti 3.55 Å, Nd–Nd 3.71 Å, Ti–Ti 3.73 Å and Ba–Ba 3.79 Å.", "DFT ends in this structure from a learned potential's guess, which lay near the starting structure.", "Formation energy: −3.411 eV per atom, from bcc Ba (space group Im-3m), double hcp Nd (space group P6_3/mmc), ω-Ti (space group P6/mmm; PBE0 puts this form 12 meV per atom lower than hcp Ti) and O₂ molecules.", "Magnetism: no moments. Nd's 4f moment is left out, since its 4f electrons are held in the core.", "r²SCAN had relaxed the crystal to 13.15 Å³ per atom.", "Band gap (PBE0): 4.76 eV. Whether it is direct is left open, since the calculated cell is nearly 2 copies of a smaller one, whose bands it folds together. On this structure r²SCAN's gap is 2.87 eV. PBE0 is meant for wide gaps. In our tests, those that it put under 5 eV were 0.5 eV too wide on average, though ZnO's and AgCl's were a little too narrow."]}, "run_times": {"this_calculation": ["The learned potential PET-OMat, first guess at the structure, which DFT may not use (64 atoms): 10 s on 4 vCPUs (Intel Xeon).", "Our DFT code, r²SCAN single point, 3 runs (64 atoms): from 28 s (12 k-points, spin-polarised) to 68 s (48 k-points) on 16 vCPUs, summing to 2.2 min.", "Our DFT code, r²SCAN single point (64 atoms, 8 k-points): 28 s on 4 vCPUs (AMD EPYC).", "Our DFT code, r²SCAN relaxation (64 atoms, 12 k-points, 9 steps): 54 s on 16 vCPUs (AMD EPYC).", "Our DFT code, PBE0 relaxation (64 atoms, 8 k-points, 9 steps): 75 min on 32 vCPUs (Intel Xeon).", "Our DFT code, r²SCAN single point with band energies, 2 runs (64 atoms, 12 k-points): 25 s (bands at 11 k-points) and 52 s (bands at 59 k-points) on 16 vCPUs.", "Our DFT code, PBE0 single point (64 atoms, 12 k-points): 8.8 min on 32 vCPUs (Intel Xeon).", "Together these used 46 vCPU-hours."]}}